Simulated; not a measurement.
{"formula": "Ca2Al2O5", "space_group": "Fmmm", "property": "point defect", "of": {"defect": "O vacancy", "site": ["O", "8f", 0.25, 0.25, 0.25]}, "method": {"name": "DD-RSH-CAM supercell at one k-point, with the atoms held where r²SCAN left them after a search in PBEsol, and corrected for its size", "program": "VASP 6.6.1, with our DFT code for the band gap and the permittivities, and pydefect 0.10.1 for the correction", "known_error": "Seven anion vacancies' levels were 0.2 eV from measured ones on average."}, "notes": ["In our tests on nine oxides of Zn, Cd or main-group metals, DD-RSH-CAM's gap was always wider than the measured one, by 0.7 eV on average. So this gap may be too wide, and levels may lie nearer one edge or both than is given.", "The remaining notes are on the crystal's structure and ground state.", "The crystal lies 28 meV per atom above another structure of this formula, a measured one (COD 9002389) in space group Ima2.", "The gap in r²SCAN is typically 20 to 30% too narrow, by our tests."], "caution": "Some of these results are doubtful; see the notes after them.", "structure": {"cell": {"a": 7.439, "b": 7.616, "c": 14.447}, "sites": [["Ca", "16m", 0, 0.227, 0.1437], ["Al", "8d", 0.25, 0, 0.25], ["Al", "8g", 0.3232, 0, 0], ["O", "8f", 0.25, 0.25, 0.25], ["O", "8h", 0, 0.3356, 0], ["O", "8i", 0, 0, 0.2619], ["O", "16n", 0.2185, 0, 0.1082]], "relaxed_in": "r²SCAN", "starting_structure": "a calculated one from the Alexandria database"}, "values": {"host_band_gap_eV": 6.96, "stable_charges": [2, 1, 0], "further_charges_may_be_stable": true, "transition_levels": [{"charges": "+2/+1", "above_valence_band_eV": 4.3, "below_conduction_band_eV": 2.66}, {"charges": "+1/0", "above_valence_band_eV": 5.08, "below_conduction_band_eV": 1.88}]}, "ground_state": {"method": "r²SCAN", "program": "our DFT code", "energy_above_hull_meV_per_atom": 28, "magnetic_order": "none"}, "notes_on_the_results": {"notes": ["Charges from +2 to 0 were calculated, in a supercell of 90 atoms whose images lie 11.0 Å apart. There, at one mean-value k-point, away from Γ, VASP relaxed nine defect structures with PBEsol, and then, with r²SCAN, the best at each charge that the defect held. A relaxation stops, often at its first step in the second functional, once it is predicted to gain under 4 meV more in the first or 8 meV in the second, and that gain is counted. One that runs out of steps may have up to 50 meV left. The size correction (after Kumagai and Oba) uses a static permittivity of 9.8 to 11.7 by axis. Of three sites it is on the one that is lowest at a charge of +2, by 0.08 and 1.59 eV in PBEsol. Its other charges were started only there, and on another site its levels may differ. Of the four sites that O has, only three were calculated.", "VASP then ran DD-RSH-CAM on three of the defect's structures and on the perfect cell, with the atoms held. Those are the states that were stable in r²SCAN or might become so, and the hybrid hasn't tested any other charge. The valence-band top is the perfect cell's highest level, moved by r²SCAN's step from its k-point to the true top, and the gap of 7.0 eV is DD-RSH-CAM's by our DFT code. DD-RSH-CAM's share of exact exchange falls from 100% at short range to 31% at long range, which is the inverse of the crystal's electronic permittivity, and is half way between at 0.3 Å.", "As the Fermi level rises through the gap, the defect's charge goes from +2 to +1, then 0. (+2/+1) lies 4.30 eV above the valence-band top and 2.66 eV below the conduction-band bottom. (+1/0) lies 5.08 eV above the valence-band top and 1.88 eV below the conduction-band bottom. No negative state was found to be stable in the gap.", "Counting from the valence-band top, the study from r²SCAN's energies, in HSE06's gap of 5.2 eV, has (+2/+1) at 2.94 eV; (+1/0) at 3.77 eV. That puts (+2/+1) 2.22 eV and (+1/0) 1.39 eV below HSE06's conduction-band bottom.", "At a charge of +2, its 2 nearest Al (at first 1.90 Å away) move about 0.2 Å outwards. At a charge of +1, with one unpaired electron, its 2 nearest Al (at first 1.90 Å away) move about 0.15 Å outwards. At a charge of 0, its 2 nearest Al (at first 1.90 Å away) move by under 0.05 Å on average.", "No run was made at a negative charge, since the search stops where PBEsol shows no level of the defect's own for more electrons, so such a state isn't ruled out."]}, "run_times": {"this_property": ["Our DFT code, r²SCAN DFPT permittivity and Born charges with their ground state (18 atoms, 45 k-points, further k-points of its own for the field's response): 13 s on 16 vCPUs (AMD EPYC).", "Our DFT code, RPA@r²SCAN dielectric matrix at one q-point with its ground state (18 atoms, 3 k-points, 854 empty bands, 150 eV screening cutoff): 12 s on 16 vCPUs (Intel Xeon).", "Our DFT code, DD-RSH-CAM single point (18 atoms, 32 k-points): 27 s on 16 vCPUs (AMD EPYC).", "Our DFT code, r²SCAN single point (18 atoms, 45 k-points): 8 s on 4 vCPUs (AMD EPYC).", "Our DFT code, HSE06 single point (18 atoms, 32 k-points): 25 s on 16 vCPUs (AMD EPYC).", "Our DFT code, r²SCAN single point with band energies (18 atoms, 96 k-points, bands at 4 k-points): 15 s on 4 vCPUs (AMD EPYC).", "Our DFT code, r²SCAN DFPT Γ-point phonons, permittivity and Born charges with their ground state (18 atoms, 45 k-points, further k-points of its own for the field's response): 24 s on 16 vCPUs (AMD EPYC).", "pydefect, finite-size charge corrections, 10 runs: 2 to 3 s each on 4 vCPUs, summing to 21 s.", "Its runs, timed or not, include those on the perfect crystal, and the semilocal search for the defect's structures."]}}